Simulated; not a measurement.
{"formula": "SrWO4", "space_group": "I4_1/a", "property": "the band gap in LAK, TASK, mTASK or HLE17, semilocal stand-ins for a hybrid", "method": {"name": "a meta-GGA made for gaps, starting from the crystal as relaxed in r²SCAN", "program": "VASP 6.6.1", "settings": {"functional": "TASK"}, "run_in": "TASK", "in_general": "Each meta-GGA is self-consistent on the ground state's structure and magnetic order, without spin–orbit coupling. In our tests against measured gaps, mean errors for s–p semiconductors and wide-gap insulators were: TASK +0.1 and −0.5 eV, mTASK +0.4 and +0.5, LAK −0.2 and −2.4, HLE17 −0.3 and −1.7, and r²SCAN −0.6 and −2.5. All were low for oxides with empty d shells, and TASK averaged −0.7 in oxides and fluorides. VASP gives the levels, and our own scripts find the band edges. Any check in GPAW calls Libxc through a wrapper of our own for LAK and HLE17, and makes some of its PAW files afresh."}, "structure": {"origin_choice": 2, "cell": {"a": 5.431, "c": 11.93}, "sites": [["Sr", "4a", 0, 0.25, 0.125], ["W", "4b", 0, 0.25, 0.625], ["O", "16f", 0.1411, 0.015, 0.7076]], "relaxed_in": "r²SCAN", "starting_structure": "a calculated one from the Materials Project"}, "values": {"band_gap_in_TASK_in_eV": 5.53, "excess_of_the_least_direct_gap_over_the_band_gap_in_TASK_in_eV": 0}, "notes_on_the_results": {"notes": ["Band gap in TASK, by VASP, on the structure that r²SCAN gave: 5.53 eV, direct, at Γ.", "Band gap in r²SCAN itself, by our DFT code in the ground state: 4.97 eV, direct, at Γ."]}, "run_times": {"this_calculation": ["VASP, TASK ground state and band-edge search (12 atoms, 75 k-points): 2.4 min on 16 vCPUs (AMD EPYC)."]}}